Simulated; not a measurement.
{"step": "ScCp2Cl* + AlCl3* → ScCp2* + AlCl4*", "abbreviations": {"Cp": "cyclopentadienyl, C5H5"}, "face": "Al₃Sc(111)", "about": "Part of a network of reactions for the thermal atomic layer deposition of Al3Sc on itself. The slab was cut from the crystal at rev-vdW-DF2's lattice (a = 4.094 Å), and is 7.3 Å thick, with its lowest 50% of atoms held and Al and Sc outermost. In rev-vdW-DF2 it had the lowest surface energy of 9 endings of 5 low-index faces that aren't polar, each in its smallest cell, at chemical potentials midway between those of the film's equilibria with its two neighbouring solids. In rev-vdW-DF2's tests of this slab with Cl, CO and an adatom, a finer k-mesh than the energies' moved an energy of adsorption by up to 0.03 eV (2.3%), a wider cell (where the site was the same) by 0.04 eV (2.8%), and more held layers by 0.11 eV (7.6%), where the percentages are of those energies' mean size.", "method": "Plane-wave PAW DFT in our DFT code. rev-vdW-DF2 made the structures and vibrations, from starts that learned potentials proposed, and r²SCAN+rVV10, optB88-vdW and RPBE are single points on those structures. optB88-vdW is close kin to rev-vdW-DF2, so their agreement shows little, and RPBE has no dispersion, so it binds large fragments too weakly. A star marks what is adsorbed. Each fragment is alone in its cell on a clean face, where a film that grows is crowded and rough. Energies are electronic, with no zero-point energy unless they say so. The slab is Al84Sc28, with its lowest 56 atoms held, in a cell of 2.03 nm² by 27.5 Å, with a dipole correction. Its k-mesh is 2×2 shifted for structures and 2×2 shifted for energies, which are extrapolated from a Gaussian smearing of 0.2 eV. Each energy had a search for lower electronic states. rev-vdW-DF2's also tested for a magnet, and the other methods have spin only where it found one. Wavenumbers are with the slab held still, so by the reduced mass the stretch of a bond to one of its atoms is too low, by up to about half where that atom is much the lighter. Reactants and products are each at their lowest found, and apart, from runs that aren't among those timed here. For a metal complex that any cycle doses, a whole silane, H2, O2, O3 and N2O, that is only among the forms in which it lands from the gas. Atoms count as bonded within 1.22 times the sum of their covalent radii plus 0.1 Å, and hollows of different stacking aren't told apart.", "search": "The learned potential PET-MAD began 18 scans and 40 guesses with the bonds half made, and refined the lowest, which it also tried at 24 other places. Another learned potential climbed from 32 copies of the lowest tops. DFT tried 3 of the lowest paths, and a lower one may exist. Moves between sites and conformers are taken to be faster than the step. One calculator jumped between all these structures, which is the likely cause of any warning on its trajectory's energy.", "known_errors": ["Against 15 barriers of small molecules on Ru, Rh, Ir and NiAl, derived from measurements (three are those of functionals that match molecular beams, one of them RPBE), the mean absolute error was 0.41 eV (46% of the mean size) in rev-vdW-DF2, 0.50 (55%) in r²SCAN+rVV10, 0.35 (39%) in optB88-vdW and 0.16 (18%) in RPBE. On average rev-vdW-DF2 put the 7 from the gas 0.56 eV (77%) too low, the 5 splittings on the surface 0.29 eV (31%) too low and the 3 recombinations 0.28 eV (22%) too high. In rev-vdW-DF2, 29 differences between them of over 0.2 eV (0.87 on average) were 58% off, and 86% had the right sign. So rev-vdW-DF2 missed our pass mark (0.2 eV and 25%, with differences under 50% off and 85% right in sign). RPBE met it. Trends between faces are barely tested. No measured case had a halogen, a precursor or a large ligand, or was on Mo or a silicide.", "In all 26 whole reactions that were checked against tabulated enthalpies (of metal halides, carbonyls and RuO₄), all four methods put the way from the gaseous precursor to the film too far uphill, by a mean 1.6 to 1.9 eV a molecule (47% to 57% of the mean size). Their spread doesn't show this error, and how it's shared among the steps is unknown.", "A random 162 steps were searched again on PET-MAD alone, about three times as hard and from another seed. In rev-vdW-DF2 its top was over 0.1 eV lower (about 14% of a typical barrier) in 24, and that much higher in 11. Only 10 of the lower ones were converged saddles that lead to the products, and those were at most 0.5 eV lower.", "As a test of the program alone, VASP made r²SCAN+rVV10 single points on the same structures for 1099 steps of smaller fragments without spin. Its barriers differed from our DFT code's by a mean 0.004 eV (0.6% of their mean size), and by at most 0.03."], "outcome": "The top is a saddle that was converged on DFT's forces, with a negative curvature along its mode. DFT relaxations from its two sides gave the structures before and after it. Those could stop at 0.05 eV/Å, so either may be a shelf and no true minimum.", "top_above_the_reactants_eV": {"rev-vdW-DF2": 0.46, "r²SCAN+rVV10": 0.53, "optB88-vdW": 0.46, "RPBE": 0.9, "range": "0.44 eV, 75% of their mean size (0.07 eV without RPBE)"}, "reaction_energy_eV": {"rev-vdW-DF2": 0.62, "r²SCAN+rVV10": 0.66, "optB88-vdW": 0.67, "RPBE": 0.89, "range": "0.27 eV, 38% of their mean size (0.05 eV without RPBE)", "signs": "agree"}, "rates": {"about": "By transition-state theory, at kT/h over the highest in free energy of the top and the two sides, with no tunnelling, diffusion or count of equivalent paths. Where two fragments meet, a constant is per site, and is to be multiplied by both coverages. The adsorbate's atoms vibrate harmonically on a rigid slab, with imaginary modes and those under 50 cm⁻¹ raised to that, which understates the entropy of what is loosely bound.", "forward": {"rev-vdW-DF2_zero_point_change_to_the_top_eV": -0.03, "rev-vdW-DF2_prefactor_over_the_top_at_300_°C_per_s": "1.7e+12", "log10_rate_constant_per_s": {"r²SCAN+rVV10": [5.6, 6.9, 7.8], "optB88-vdW": [5.5, 6.8, 7.7], "RPBE": [2.9, 4.6, 5.7], "range_without_RPBE": [0.5, 0.4, 0.4]}}, "backward": {"rev-vdW-DF2_zero_point_change_to_the_top_eV": -0.01, "rev-vdW-DF2_prefactor_over_the_top_at_300_°C_per_s": "7.0e+12", "log10_rate_constant_per_s": {"rev-vdW-DF2": [13.0, 13.1, 13.1], "r²SCAN+rVV10": [13.0, 13.1, 13.1], "optB88-vdW": [13.0, 13.1, 13.1], "RPBE": [12.8, 12.8, 12.9], "range": [0.2, 0.3, 0.2], "range_without_RPBE": [0.0, 0.0, 0.0]}}}, "in_rev-vdW-DF2": {"apart": {"ScCp2Cl*": "Cl to 1 Sc", "AlCl3*": "Al to 2 Al and 1 Sc; Cl to 1 Al and 1 Sc; Cl to 1 Sc", "AlCl4*": "Cl to 1 Al; Cl to 1 Sc", "ScCp2*": "Sc to 3 Al and 1 Sc; C to 1 Sc (×5)"}, "along_the_path": {"before": {"eV_against_the_top_on_the_structures_mesh": -0.38, "parting_Sc1–Cl22_Å": 2.68, "forming_Cl22–Al23_Å": 4.19, "bonded": "Sc to 2 Al; H to 1 Sc; Cl to 1 Sc (×2); Al to 1 Al and 1 Sc"}, "top": {"eV_against_the_top_on_the_structures_mesh": 0.0, "parting_Sc1–Cl22_Å": 2.69, "forming_Cl22–Al23_Å": 2.94, "bonded": "Sc to 3 Al; H to 1 Sc; Cl to 1 Sc; Al to 1 Al and 1 Sc; Cl to 1 Al and 1 Sc"}, "after": {"eV_against_the_top_on_the_structures_mesh": -0.15, "parting_Sc1–Cl22_Å": 3.79, "forming_Cl22–Al23_Å": 2.27, "bonded": "Sc to 1 Al; H to 1 Sc (×2); Cl to 1 Sc; Al to 1 Al and 1 Sc; Cl to 1 Al and 1 Sc"}}, "at_the_top": {"bonds_to_the_slab_Å": {"Sc1–Al(s)": [3.35, 3.43, 3.43], "H5–Sc(s)": [2.25], "Cl22–Sc(s)": [2.52], "Al23–Al(s)": [2.65], "Al23–Sc(s)": [3.36], "Cl25–Sc(s)": [2.6], "Cl25–Al(s)": [2.64]}, "own_bonds_Å": {"Sc1–C2": 2.54, "Sc1–C4": 2.61, "C2–C4": 1.42, "Sc1–C6": 2.57, "C4–C6": 1.42, "Sc1–C8": 2.5, "C6–C8": 1.41, "Sc1–C10": 2.46, "C2–C10": 1.42, "C8–C10": 1.42, "Sc1–C12": 2.55, "Sc1–C14": 2.55, "C12–C14": 1.42, "Sc1–C16": 2.52, "C14–C16": 1.42, "Sc1–C18": 2.5, "C16–C18": 1.41, "Sc1–C20": 2.5, "C12–C20": 1.42, "C18–C20": 1.42, "Sc1–Cl22": 2.69, "Al23–Cl24": 2.15, "Al23–Cl25": 2.54, "Al23–Cl26": 2.15}, "bader_charge_e": -1.15, "bader_charges_e": {"Sc1": 1.64, "C2": -0.13, "C4": -0.17, "C6": -0.15, "C8": -0.12, "C10": -0.15, "C12": -0.16, "C14": -0.16, "C16": -0.12, "C18": -0.12, "C20": -0.15, "Cl22": -0.75, "Al23": 1.54, "Cl24": -0.81, "Cl25": -0.82, "Cl26": -0.81}, "work_function_eV": {"clean": 4.43, "with_it": 4.48}, "d_band_centre_of_the_bonded_atoms_when_clean_eV": 1.96, "largest_move_of_a_slab_atom_Å": 0.26, "wavenumbers_cm-1": "50i 24 26 31 37 49 55 63 75 76 88 90 94 114 123 134 147 160 184 194 202 217 217 225 235 274 313 328 420 498 587 590 593 598 719 754 758 772 788 797 818 820 826 835 854 875 890 896 966 983 1009 1017 1035 1040 1057 1063 1129 1131 1229 1236 1351 1355 1360 1363 1417 1420 1424 1432 2988 3034 3098 3122 3130 3134 3135 3142 3156 3164", "structure_Å": "Sc1 0.00 0.00 2.88; C2 -1.60 1.91 3.39; H3 -1.38 2.90 3.01; C4 -2.43 0.94 2.77; H5 -3.15 1.19 1.98; C6 -2.46 -0.22 3.59; H7 -3.03 -1.13 3.40; C8 -1.68 0.05 4.73; H9 -1.54 -0.62 5.57; C10 -1.12 1.35 4.60; H11 -0.46 1.85 5.31; C12 1.29 -2.19 2.96; H13 1.24 -3.03 2.25; C14 2.27 -1.16 3.00; H15 3.06 -0.98 2.28; C16 2.09 -0.45 4.21; H17 2.69 0.40 4.54; C18 1.02 -1.04 4.91; H19 0.67 -0.74 5.89; C20 0.50 -2.11 4.12; H21 -0.32 -2.77 4.38; Cl22 1.54 2.17 2.51; Al23 2.94 4.76 2.37; Cl24 1.32 5.55 3.54; Cl25 4.22 6.93 2.06; Cl26 4.51 3.80 3.49; Al(s) 1.59 -0.40 -0.14; Al(s) -1.09 -1.34 0.01; Al(s) -0.58 1.45 -0.18; Sc(s) -3.27 0.55 -0.18; Sc(s) 2.13 2.44 0.07; Al(s) 2.57 5.25 -0.21; Sc(s) 3.29 8.11 -0.06; Al(s) 5.59 6.24 -0.08"}}, "notes": ["ScCp2Cl* is taken as it lands from the gas, with no full bond from its Sc to the slab. A form with one may be much lower, and may be the one in which it lands on another face.", "Whatever has over nine atoms other than H is in a wider cell than the rest. Each energy is taken against its own cell's clean slab.", "Past the top further bonds part, to give ScCp2* + AlCl3* + Cl*, so the path doesn't end at the equation's products, and any backward rate follows only from detailed balance.", "In rev-vdW-DF2, r²SCAN+rVV10, optB88-vdW the top lies below the reactants or the products, so the barrier is only the rise to the higher of those."], "run_times": ["a search for a fragment's poses with the learned potential PET-MAD (134 atoms): 1,449 s on 16 vCPUs (Intel Xeon).", "a search for a step's saddles with the learned potential PET-MAD (138 atoms): 2,600 s on 16 vCPUs (Intel Xeon).", "rev-vdW-DF2 search for a saddle and its ends in our DFT code, with the learned potential PET-MAD choosing the steps (138 atoms): 3,042 s on 16 vCPUs (Intel Xeon).", "rev-vdW-DF2 relaxation of a slab in our DFT code (112 atoms): 53 s on 16 vCPUs (AMD EPYC).", "rev-vdW-DF2 single point on a slab in our DFT code, with a search for lower electronic states, 3 runs (112 to 138 atoms): 47 to 405 s each on 16 vCPUs (AMD EPYC, Intel Xeon).", "r²SCAN+rVV10 single point on a slab in our DFT code, with a search for lower electronic states, 2 runs (112 to 138 atoms): 153 to 167 s each on 16 vCPUs (AMD EPYC).", "optB88-vdW single point on a slab in our DFT code, with a search for lower electronic states, 2 runs (112 to 138 atoms): 37 to 62 s each on 16 vCPUs (AMD EPYC).", "RPBE single point on a slab in our DFT code, with a search for lower electronic states, 2 runs (112 to 138 atoms): 37 to 63 s each on 16 vCPUs (AMD EPYC, Intel Xeon).", "searches for saddles and their ends with a learned potential, and not DFT (138 atoms): 21 s on one shared H100.", "rev-vdW-DF2 force constants of an adsorbate by finite differences in our DFT code, 5 runs (138 atoms): 816 to 3,019 s each on 16 vCPUs (AMD EPYC, Intel Xeon)."]}